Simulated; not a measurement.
{"formula": "Mg", "space_group": "Im-3m", "property": "phonon spectrum", "method": {"name": "harmonic phonons by finite displacements in r²SCAN", "program": "The DFT code for the forces and phonopy 4.13 for the interpolation, with our own scripts for the force constants and sums", "known_error": "In our tests on crystals that r²SCAN makes metals without moments, the entropy at 298 K was typically 2% from the measured one and at worst 13% too low (13 crystals), the highest optical frequency at Γ, without any longitudinal shift, typically 4% and at worst 14% (14), and the zone's boundary wasn't tested."}, "notes": ["The force constants are from frozen waves at 14 distinct wavevectors, on a superlattice that is at least 14 Å across. The softest waves were calculated again with more k-points.", "The electrons are smeared by 0.15 eV, which weakens any anomaly that comes from the Fermi surface.", "The sums over the modes are given whether or not the crystal survives to each temperature, and leave out anharmonicity, thermal expansion and the electrons' part.", "The k-points can move a metal's low modes far: in our tests a denser mesh raised one by half in one metal, and made a large imaginary one real in another.", "An instability that the Fermi surface causes between the calculated wavevectors could be missed, as could a weak one to a uniform strain.", "The Debye temperature is that of a Debye spectrum with the same mean frequency, and can lie far from the usual one, which rests on the sound waves.", "The dispersion's lines are in the reciprocal axes of the conventional cell, and run from Γ up to the wave that doubles the primitive cell. A point with * is interpolated, which is least sure for the lowest branches, and can make a real mode imaginary.", "The remaining notes are on the crystal's structure and ground state.", "A real form can lie above another if it is made at high pressure or temperature. DFT can also misrank two forms, as r²SCAN puts rutile above anatase, and hcp Co above bcc."], "caution": "Some of these results are doubtful; see the notes after them.", "structure": {"cell": {"a": 3.558}, "sites": [["Mg", "2a", 0, 0, 0]], "relaxed_in": "r²SCAN", "starting_structure": "a calculated one from the Materials Project"}, "values": {"has_imaginary_modes": null, "highest_frequency_cm-1": 263, "frequencies_at_zone_boundary_cm-1": {"N": [18, 196, 263], "H": [252, 252, 252]}, "dispersion_cm-1": {"(ζ, 0, 0)": {"ζ = 0": [0, 0, 0], "ζ = 1/4": [104, 104, 108], "ζ = 1/2": [183, 183, 186], "ζ = 3/4": [234, 234, 235], "ζ = 1": [252, 252, 252]}, "(ζ, ζ, 0)": {"ζ = 0": [0, 0, 0], "ζ = 1/8*": [18, 76, 106], "ζ = 1/4": [24, 140, 191], "ζ = 3/8*": [23, 182, 244], "ζ = 1/2": [18, 196, 263]}, "(ζ, ζ, ζ)": {"ζ = 0": [0, 0, 0], "ζ = 1/4": [100, 100, 225], "ζ = 1/2": [188, 188, 188], "ζ = 3/4": [151, 239, 239], "ζ = 1": [252, 252, 252]}}, "density_of_states": {"bin_width_cm-1": 20, "percent_of_modes": [0, 2, 4, 5, 6, 7, 7, 6, 8, 13, 10, 11, 20, 1]}, "mean_frequency_cm-1": 175, "debye_temperature_of_the_mean_frequency_K": 336, "widest_gap_cm-1": 0, "zero_point_energy_meV_per_atom": 32.6, "vibrational_free_energy_meV_per_atom": {"50 K": 32, "100 K": 29, "200 K": 11, "298 K": -18, "600 K": -148, "1000 K": -380}, "vibrational_entropy_J_per_K_mol_atoms": {"50 K": 3.1, "100 K": 10.3, "200 K": 23.3, "298 K": 32.3, "600 K": 49.2, "1000 K": 61.8}, "isochoric_heat_capacity_J_per_K_mol_atoms": {"50 K": 6.1, "100 K": 15.0, "200 K": 21.6, "298 K": 23.3, "600 K": 24.5, "1000 K": 24.8}, "isochoric_specific_heat_at_298_K_J_per_g_K": 0.961, "mean_on_site_force_constant_N_per_m": {"Mg": 50}, "rms_displacement_along_one_axis_at_298_K_Å": null, "rms_displacement_along_one_axis_at_0_K_Å": null}, "measured": ["Measured on Mg (hcp, P63/mmc): Debye temperature 330 K (298 K, calorimetric).", "Measured on Mg (hcp, P63/mmc): Debye temperature 405 K (calorimetric, low-temperature limit (0 K)).", "Measured on Mg (phase not stated): Debye temperature 400 K (low temperature limit).", "Measured on Mg (P63/mmc): heat capacity 24.9 J/(mol K), or 24.9 J/(K·mol of atoms) (293 to 324 K, mean over temperature range).", "Measured on Mg (P63/mmc): heat capacity 24.89 J/(mol K) (near room temperature).", "Measured on Mg (P63/mmc): heat capacity 24.9 J/(mol K) (298.15 K, evaluated compilation).", "Measured on Mg (hcp (A3), P63/mmc): standard entropy 32.68 J/(mol K) (298 K).", "Measured on Mg (P63/mmc): standard entropy 32.51 J/(mol K) (298 K).", "Measured on Mg (P63/mmc): standard entropy 32.7 J/(mol K) (298.15 K, evaluated compilation)."], "ground_state": {"method": "r²SCAN", "program": "dft", "energy_above_hull_meV_per_atom": 29, "magnetic_order": "none"}, "notes_on_the_results": {"notes": ["The zone's boundary is listed only where a wave doubles the cell. The softest mode there moves the atoms mostly across the wavevector.", "The spectrum has no gap wider than 6 cm⁻¹.", "A mode at Γ or on the zone's boundary is too soft, beside the calculation's noise, to be sure of its frequency or that it's real, so the displacements are unsettled and may be far off, and the sums at 50 to 200 K are less sure than the rest.", "The remaining notes are on the crystal's structure and ground state.", "The crystal lies 29 meV per atom above another structure of this formula, a measured one (COD 9012001) in space group P6_3/mmc."]}, "run_times": {"this_property": ["r²SCAN single point, 5 runs: from 6 s (1 atom, 24×24×24 k-mesh) to 24 s (2 atoms, 6,912 k-points) on 4 vCPUs (Intel Xeon), summing to 54 s.", "r²SCAN single point, 15 runs: from 11 s (2 atoms, 6,912 k-points) to 2.0 min (8 atoms, 1,728 k-points) on 16 vCPUs, summing to 9.9 min.", "phonopy, phonon spectrum and thermal properties from given force constants (1 atom): 2 s on 4 vCPUs (AMD EPYC).", "phonopy, phonon density of states from given force constants (1 atom): 2 s on 4 vCPUs (AMD EPYC).", "phonopy, phonon dispersion from given force constants (1 atom): 1 s on 4 vCPUs (AMD EPYC).", "Together these used 2.7 vCPU-hours."]}}